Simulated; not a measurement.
{"formula": "Bi2SeS2", "space_group": "Immm", "property": "Seebeck coefficient against doping and temperature", "of": {"carriers": "holes"}, "method": {"name": "Boltzmann equation at a constant relaxation time, on r²SCAN's bands with spin–orbit coupling and without rVV10", "program": "The DFT code and BoltzTraP2 26.3.1", "known_error": "In our tests on 18 doped crystals with gaps under 1 eV in r²SCAN, it missed 76 measured coefficients by 24 μV/K in the median, and nine in ten by under 100."}, "notes": ["BoltzTraP2 interpolated the bands from 585 k-points that symmetry leaves distinct, and misses further points near the edges by about 1 meV.", "Each mass is that of one parabolic band with as many holes and the same conductivity or Seebeck coefficient. Those are of the holes alone, and count the undoped crystal's own among them.", "The values without an axis are for grains of all orientations side by side.", "While one sign of carrier conducts, the coefficient depends on how the relaxation time changes with energy, and not on its length. The second set of values has scattering in proportion to the density of states, which in doped crystals missed measurements by more, nearly always falling short, and sometimes had the wrong sign.", "Doping only moves the Fermi level in the static crystal's bands, which is crude at 10²¹ per cm³. Phonon drag and polarons are left out, and whether the crystal can be so doped or so heated isn't calculated.", "The remaining notes are on the crystal's structure and ground state.", "The ground state's two gaps alone don't show whether spin–orbit coupling has inverted the bands.", "Without spin–orbit coupling, the gap in r²SCAN+rVV10 of a compound of Pb, Bi or Po can be far wider than the real one, as it is in PbTe and Bi₂Te₃.", "With spin–orbit coupling a gap in r²SCAN+rVV10 is usually too narrow, unless the bands are inverted, so it needn't be nearer the real one than the gap without."], "caution": "Some of these results are doubtful; see the notes after them.", "values": {"net_doping_per_cm3": [1e+18, 1e+19, 1e+20, 1e+21], "seebeck_coefficient_microvolt_per_K": {"300 K": [446, 260, 119, 43], "600 K": [66, 344, 210, 76], "900 K": [-57, 50, 246, 104]}, "seebeck_coefficient_with_scattering_by_density_of_states_microvolt_per_K": {"300 K": [336, 154, 36, 15], "600 K": [-77, 209, 103, 16], "900 K": [-139, -82, 124, 30]}, "seebeck_coefficient_by_axis_microvolt_per_K": {"a": {"300 K": [458, 272, 131, 69], "600 K": [-172, 311, 241, 110], "900 K": [-209, -121, 257, 145]}, "b": {"300 K": [442, 257, 117, 39], "600 K": [173, 355, 206, 67], "900 K": [53, 149, 247, 91]}, "c": {"300 K": [464, 276, 119, 29], "600 K": [-80, 313, 201, 75], "900 K": [-178, -86, 225, 117]}}, "conductivity_over_relaxation_time_1e18_per_ohm_m_s": {"300 K": [0.13, 1.2, 9.4, 48], "600 K": [0.36, 0.87, 7.2, 43], "900 K": [1.9, 1.9, 5.6, 37]}, "conductivity_over_relaxation_time_by_axis_1e18_per_ohm_m_s": {"a": {"300 K": [0.041, 0.4, 3.3, 24], "600 K": [0.22, 0.35, 2.8, 23], "900 K": [1.6, 1.4, 2.7, 21]}, "b": {"300 K": [0.31, 2.9, 21, 110], "600 K": [0.7, 2.0, 16, 94], "900 K": [3.3, 3.5, 12, 77]}, "c": {"300 K": [0.04, 0.39, 3.3, 13], "600 K": [0.15, 0.29, 2.4, 12], "900 K": [0.96, 0.85, 1.8, 11]}}, "undoped_seebeck_coefficient_microvolt_per_K": {"300 K": 6, "600 K": -43, "900 K": -69}, "undoped_seebeck_coefficient_with_scattering_by_density_of_states_microvolt_per_K": {"300 K": -143, "600 K": -148, "900 K": -144}, "undoped_seebeck_coefficient_by_axis_microvolt_per_K": {"a": {"300 K": -265, "600 K": -264, "900 K": -217}, "b": {"300 K": 86, "600 K": 74, "900 K": 41}, "c": {"300 K": -124, "600 K": -183, "900 K": -187}}, "undoped_conductivity_over_relaxation_time_1e18_per_ohm_m_s": {"300 K": 0.005, "600 K": 0.36, "900 K": 2.0}, "undoped_conductivity_over_relaxation_time_by_axis_1e18_per_ohm_m_s": {"a": {"300 K": 0.0024, "600 K": 0.25, "900 K": 1.6}, "b": {"300 K": 0.011, "600 K": 0.66, "900 K": 3.2}, "c": {"300 K": 0.0018, "600 K": 0.16, "900 K": 0.98}}, "undoped_carriers_of_each_sign_per_cm3": {"300 K": 1.9e+16, "600 K": 1.9e+18, "900 K": 1.3e+19}, "fermi_level_below_the_valence_band_top_eV": {"300 K": [-0.06, 0.0, 0.09, 0.25], "600 K": [-0.17, -0.09, 0.04, 0.23], "900 K": [-0.19, -0.17, -0.03, 0.2]}, "conductivity_mass_in_electron_masses": {"300 K": [0.22, 0.23, 0.3, 0.58], "600 K": [0.34, 0.35, 0.39, 0.65], "900 K": [0.49, 0.49, 0.52, 0.77]}, "seebeck_mass_in_electron_masses": {"300 K": [0.7, 0.74, 0.96, 1.4], "600 K": [1.0, 1.0, 1.1, 1.3], "900 K": [1.2, 1.2, 1.2, 1.3]}, "highest_power_factor_over_relaxation_time_1e10_W_per_m_K2_s": {"300 K": 14, "600 K": 36, "900 K": 50}, "doping_at_that_power_factor_per_cm3": {"300 K": 3e+20, "600 K": 3e+20, "900 K": 4e+20}, "seebeck_coefficient_at_that_power_factor_microvolt_per_K": {"300 K": 77, "600 K": 145, "900 K": 165}, "with_a_coefficient_of_at_least_100_microvolt_per_K": {"highest_power_factor_over_relaxation_time_1e10_W_per_m_K2_s": {"300 K": 13}, "doping_at_that_power_factor_per_cm3": {"300 K": 2e+20}, "seebeck_coefficient_at_that_power_factor_microvolt_per_K": {"300 K": 101}}, "gap_of_these_bands_eV": 0.32}, "structure": {"cell": {"a": 4.084, "b": 5.56, "c": 12.974}, "sites": [["Bi", "4i", 0, 0, 0.1607], ["Se", "2b", 0, 0.5, 0.5], ["S", "4j", 0.5, 0, 0.3082]], "relaxed_in": "r²SCAN+rVV10", "starting_structure": "a calculated one from the Open Quantum Materials Database"}, "ground_state": {"method": "r²SCAN+rVV10", "program": "dft", "energy_above_hull_meV_per_atom": 81, "magnetic_order": "none"}, "notes_on_the_results": {"notes": ["The undoped crystal's own electrons and holes change the coefficient by 10 μV/K or more up to 10¹⁹ per cm³ at 600 K and up to 10²⁰ at 900 K, and the second set's often at heavier doping and lower temperature too. Those values, of which some even have their sign reversed, hang on the gap, and on giving electrons and holes the same relaxation time. r²SCAN usually makes a gap too narrow. HSE06 gives these bands a gap of 0.41 eV.", "The bands have a gap of 0.32 eV, against a gap of 1.07 eV without spin–orbit coupling.", "Within 0.3 eV of their top, the valence bands have maxima at a point near k = (0, 0.56, 0) (2 valleys) and at the zone-boundary point k = (0.5, 0.5, 0) (2 valleys, 0.03 eV lower). Here k is in the reciprocal axes of the conventional cell. Valleys with a barrier of under 15 meV between them count as one.", "The undoped values hang on the gap, and the coefficient above all on the assumption that electrons and holes have the same relaxation time. At 300 K the two sets disagree even in its sign, so the bands alone don't settle it. At 300 K they hold only for a perfect crystal, since a real one's defects can outnumber so few carriers.", "The highest power factor is sought among the dopings of 10¹⁷ to 10²¹ per cm³ that give the coefficient the carriers' own sign, and leave the Fermi level within 0.5 eV of the gap. At 300 K its coefficient is under 100 μV/K in size, so the carriers' own conduction of heat would leave a poor thermoelectric.", "The remaining notes are on the crystal's structure and ground state.", "The crystal's relaxation began in space group Pnnm with 10 atoms in the primitive cell, and ended within 0.03 Å of the higher symmetry of space group Immm.", "Another structure of this formula, one built by analogy with a form of Bi₂Te₂Se, in space group R-3m, lies 39 meV per atom below the crystal."]}, "run_times": {"this_property": ["r²SCAN single point, 2 runs (5 atoms): 11 s (64 k-points) and 11 s (243 k-points) on 4 vCPUs (AMD EPYC).", "r²SCAN single point with band energies, 5 runs (5 atoms, 64 k-points): from 8 s (bands at 17 k-points) to 17 s (bands at 98 k-points) on 4 vCPUs (AMD EPYC), summing to 55 s.", "r²SCAN+SOC single point with band energies, 4 runs (5 atoms, 64 k-points): from 6 s (bands at 50 k-points) to 15 s (bands at 163 k-points) on 16 vCPUs, summing to 42 s.", "BoltzTraP2, band interpolation and Boltzmann transport (5 atoms, 5 bands, 585 irreducible k-points): 17 s on 4 vCPUs (Intel Xeon).", "BoltzTraP2, band interpolation and search for valleys (5 atoms, 5 bands, 585 irreducible k-points): 15 s on 4 vCPUs (Intel Xeon).", "Together these used 18 vCPU-minutes."]}}